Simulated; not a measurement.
{"formula": "AgInSe2", "space_group": "Pna2_1", "property": "band gap under pressure", "method": {"name": "r²SCAN+rVV10, from cells of slightly less and more volume with the shape and atoms relaxed, at 0 K", "program": "dft", "known_error": "In our tests of r²SCAN on nine mostly stiff crystals without moments, the gap's dE/d ln V was on average 1.0 eV from the measured one and its dE/dP 7 meV per GPa, though a soft crystal's error per GPa can be many times that."}, "notes": ["The remaining notes are on the crystal's structure and ground state.", "r²SCAN+rVV10 puts Cu's and Ag's filled d levels too high, so such a compound's gap is typically 0.6 to 1.1 eV too narrow, and can close."], "values": {"gap_slope_with_pressure_meV_per_GPa": 19.9, "gap_slope_with_log_volume_eV": -1.05, "least_direct_gap_slope_with_log_volume_eV": -1.05, "hydrostatic_bulk_modulus_GPa": 53.0}, "measured": ["Measured on AgInSe2 (chalcopyrite, I-42d): bulk modulus 42 GPa.", "Measured on AgInSe2 (I-42d): pressure slope of the gap 27 meV/GPa (300 K, absorption)."], "structure": {"cell": {"a": 7.324, "b": 8.603, "c": 7.016}, "sites": [["Ag", "4a", 0.092, 0.1224, 0], ["In", "4a", 0.0772, 0.6256, 0.0053], ["Se", "4a", 0.072, 0.626, 0.6342], ["Se", "4a", 0.0867, 0.1253, 0.6249]], "relaxed_in": "r²SCAN+rVV10", "starting_structure": "a calculated one from the Open Quantum Materials Database"}, "ground_state": {"method": "r²SCAN+rVV10", "program": "dft", "energy_above_hull_meV_per_atom": 0, "band_gap_eV": 0.49, "magnetic_order": "none"}, "notes_on_the_results": {"notes": ["With 2% less and more volume (steps of 0.02 in ln V), and the shape and atoms relaxed, the pressure changes by +1.11 and −1.01 GPa, which is a bulk modulus of 53.0 GPa. Each 1% of volume changes a by 0.37%, b by 0.34% and c by 0.28%.", "The r²SCAN+rVV10 gap changes by +22 meV when squeezed and by −20 meV when stretched, so dE/d ln V is −1.05 eV and dE/dP is 19.9 meV per GPa.", "The gap stays direct, so the least direct gap has nearly the same slope."]}, "run_times": {"this_property": ["r²SCAN+rVV10 relaxation in a fixed cell, 6 runs (16 atoms, 96 k-points): from 31 s (3 steps) to 45 s (5 steps) on 16 vCPUs (AMD EPYC), summing to 3.8 min.", "r²SCAN+rVV10 single point with band energies, 3 runs (16 atoms, 54 k-points, bands at 30 k-points): 13 to 16 s each on 16 vCPUs (AMD EPYC), summing to 44 s.", "Together these used 72 vCPU-minutes."]}}